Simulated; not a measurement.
{"formula": "RuOI2", "space_group": "Immm", "property": "relaxed structure and formation energy", "method": {"name": "r²SCAN+rVV10", "program": "dft", "known_error": "On layered crystals in our tests, it missed measured formation enthalpies by 0.08 eV per atom and volumes by 1.9% on average. Its competing phases and elements may have used any of our builds. Put on one zero, their energies agreed within 0.13 meV per atom in nine of ten, but about one magnetic run in fifty ended in another state."}, "notes": ["The values with spin–orbit coupling rest on a further run, with no atom moved and the spins started along c. All the others leave it out.", "The hull is built from a list of measured and predicted phases of these elements, in the same method. Most of those were relaxed by a learned potential and then loosely by DFT, which in a few left the potential's cell as it was.", "In our tests the cohesive energies of 22 transition metals missed by 0.4 eV per atom on average, and a compound carries its elements' errors in proportion.", "The formation energy is relative to hcp Ru, O₂ molecules and solid I₂.", "Our list of phases has no other structure of this formula, so none was compared.", "Without a U, r²SCAN+rVV10 can turn an insulating oxide or halide with moments into a metal.", "The magnetic orders were compared without spin–orbit coupling, which is strong on Ru, and can change which is lowest.", "r²SCAN+rVV10 can give a metal moments that are too large, or that the real one lacks, and can choose the wrong order."], "caution": "Some of these results are doubtful; see the notes after them.", "structure": {"cell": {"a": 3.736, "b": 4.002, "c": 13.077}, "sites": [["Ru", "2a", 0, 0, 0], ["O", "2b", 0, 0.5, 0.5], ["I", "4j", 0.5, 0, 0.3587]], "relaxed_in": "r²SCAN+rVV10", "before_relaxation": {"source": "a calculated one, made by putting other elements into a structure from the Materials Project or the Crystallography Open Database and relaxing it with the learned potential PET-OMat", "space_group": "C2/m", "cell": {"a": 15.896, "b": 3.736, "c": 3.992, "beta": 102}, "sites": [["Ru", "2a", 0, 0, 0], ["O", "2b", 0, 0.5, 0], ["I", "4i", 0.1204, 0, 0.5997]]}}, "values": {"formation_energy_eV_per_atom": -0.484, "energy_above_hull_meV_per_atom": 52, "cohesive_energy_eV_per_atom": 3.6, "band_gap_eV": 0.0, "states_at_fermi_level_per_eV_per_atom": 0.11, "unenhanced_sommerfeld_coefficient_mJ_per_K2_per_mol_of_atoms": 0.27, "density_g_per_cm3": 6.3, "volume_Å3_per_atom": 24.44, "magnetic_order": "antiferromagnetic", "kind_of_order_is_decided_in_this_method": true, "net_moment_μB_per_formula_unit": 0.0, "formation_energy_with_spin_orbit_eV_per_atom": -0.481, "band_gap_with_spin_orbit_eV": 0.0, "states_at_fermi_level_with_spin_orbit_per_eV_per_atom": 0.07, "dimensions_of_bonding": 2, "is_polar": false, "nearest_neighbours_Å": {"Ru–O": 1.87, "Ru–I": 2.72}, "neighbours": {"Ru": "2 O at 1.87 Å (180° apart) and 4 I at 2.72 Å [RuO₂I₄ octahedron, angles 85 to 95°]", "O": "2 Ru at 1.87 Å (180° apart)", "I": "2 Ru at 2.72 Å (95° apart)"}, "shortest_distances_of_other_pairs_Å": {"Ru–Ru": 3.74}, "lowest_mixture_of_other_formulas": [{"formula": "RuI3", "space_group": "R-3", "share_of_atoms": 0.5, "formation_energy_eV_per_atom": -0.144, "structure_is_from": "Alexandria"}, {"formula": "RuO2", "space_group": "P4_2/mnm", "share_of_atoms": 0.375, "formation_energy_eV_per_atom": -1.236, "structure_is_from": "the Materials Project"}, {"formula": "I2", "share_of_atoms": 0.125}], "energy_above_that_mixture_meV_per_atom": 52}, "notes_on_the_results": {"notes": ["DFT reaches this structure both by itself and after a learned potential has taken the relaxation's first steps. No distortion of lower symmetry was looked for, except any that an order of spins or orbitals brings, so the crystal may be unstable against one.", "The states at the Fermi level are averaged over about 0.1 eV. Its bands overlap so little that this average may be what gives it most of them, so they and the Sommerfeld coefficient are only rough.", "The crystal's relaxation began in space group C2/m with 4 atoms in the primitive cell, and ended within 0.03 Å of the higher symmetry of space group Immm.", "Through its 2 O and 4 I, Ru shares edges with 2 Ru, and corners with 2 Ru (Ru–O–Ru 180°).", "The strongest bonds, judged by their lengths, form layers, and the shortest contact between those is I–I at 3.95 Å.", "It has no gap, as the valence and conduction bands overlap, by at least 0.16 eV.", "With spin–orbit coupling it has no gap, as the valence and conduction bands overlap by at least 0.02 eV. Without it there is none, as they overlap by at least 0.16 eV. The two overlaps come from different k-points, so a change in them needn't all be the coupling's."]}, "run_times": {"relaxation_and_ground_state": ["r²SCAN+rVV10 single point, 14 runs: from 4 s (4 atoms, 256 k-points, light settings) to 17 s (8 atoms, 120 k-points, spin-polarised, light settings) on 4 vCPUs, summing to 1.9 min.", "r²SCAN+rVV10 single point, 3 runs (8 atoms, spin-polarised, light settings): from 5 s (128 k-points) to 9 s (100 k-points) on 16 vCPUs (AMD EPYC), summing to 21 s.", "r²SCAN+rVV10 relaxation, 6 runs (4 atoms): from 6 s (147 k-points, 3 steps) to 91 s (2,304 k-points, 6 steps) on 4 vCPUs, summing to 2.6 min.", "r²SCAN+rVV10 relaxation, 2 runs: 8 s (4 atoms, 392 k-points, 6 steps) and 45 s (8 atoms, 480 k-points, spin-polarised, 4 steps) on 16 vCPUs (Intel Xeon).", "r²SCAN+rVV10 relaxation, 2 runs (8 atoms, spin-polarised): 4 s (245 k-points, 4 steps) and 5 s (240 k-points, 7 steps) on one H100 GPU.", "r²SCAN+rVV10 relaxation, 2 runs (8 atoms, spin-polarised): 8.3 min (480 k-points, 4 steps) and 9.1 min (240 k-points, 9 steps) on 16 vCPUs (AMD EPYC).", "r²SCAN+rVV10 relaxation (8 atoms, 245 k-points, spin-polarised, 4 steps): 88 s on one H100 GPU.", "r²SCAN+rVV10 single point (8 atoms, 504 k-points, spin-polarised): 99 s on 16 vCPUs (AMD EPYC).", "r²SCAN+rVV10 single point with band energies, 2 runs (8 atoms, 480 k-points, spin-polarised): 20 s (bands at 30 k-points) and 38 s (bands at 594 k-points) on 16 vCPUs (AMD EPYC).", "r²SCAN+rVV10 single point with band energies (8 atoms, 480 k-points, bands at 37 k-points, spin-polarised): 39 s on 4 vCPUs (AMD EPYC).", "r²SCAN+rVV10 single point with density of states (8 atoms, 112 k-points, 896-point k-mesh for the density of states, spin-polarised): 13 s on 16 vCPUs (AMD EPYC).", "r²SCAN+rVV10+SOC single point with density of states (8 atoms, 112 k-points, 896-point k-mesh for the density of states): 3.3 min on 16 vCPUs (AMD EPYC).", "r²SCAN+rVV10+SOC single point with band energies (8 atoms, 112 k-points, bands at 15 k-points): 72 s on 16 vCPUs (AMD EPYC).", "Together these used 7.3 vCPU-hours and 97 s of an H100."]}}